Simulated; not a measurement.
{"formula": "(N2H6)Cl2", "space_group": "Pa-3", "property": "effective masses", "method": {"name": "r²SCAN+rVV10 without spin–orbit coupling or phonons, as the bare bands' conductivity masses, averaged over each edge's carriers at 300 K", "program": "The DFT code and BoltzTraP2 26.3.1", "known_error": "We have no test on crystals of molecules, whose masses depend strongly on the functional, and whose real carriers often hop as small polarons."}, "notes": ["The distance to the next band is the least at one k-point, among the states within 0.1 eV of the edge.", "The remaining notes are on the crystal's structure and ground state.", "In a crystal of molecules, the gap in r²SCAN+rVV10 was typically 35 to 45% narrower than by G₀W₀ in our tests."], "caution": "Some of these results are doubtful; see the notes after them.", "structure": {"cell": {"a": 7.811}, "sites": [["N", "8c", 0.0532, 0.0532, 0.0532], ["H", "24d", 0.0257, 0.6402, 0.3811], ["Cl", "8c", 0.278, 0.278, 0.278]], "relaxed_in": "r²SCAN+rVV10", "starting_structure": "a measured one from the Crystallography Open Database"}, "values": {"electron_mass_mₑ": 0.73, "electron_density_of_states_mass_mₑ": 0.72, "effective_density_of_conduction_states_at_300_K_per_cm3": 1.5e+19, "conduction_bottom_at": "Γ", "distance_to_the_next_conduction_band_eV": 1.08, "hole_mass_mₑ": 3.0, "hole_density_of_states_mass_mₑ": 9.7, "effective_density_of_valence_states_at_300_K_per_cm3": 7.6e+20, "valence_top_at": "X", "distance_to_the_next_valence_band_eV": 0.0}, "ground_state": {"method": "r²SCAN+rVV10", "program": "dft", "energy_above_hull_meV_per_atom": 116, "magnetic_order": "none"}, "notes_on_the_results": {"notes": ["Two bands meet at the valence top, to within 5 meV.", "A check of the slopes at some points suggests that the interpolation makes the holes about 8% too heavy.", "The remaining notes are on the crystal's structure and ground state.", "Learned potentials relaxed some other structures of this formula and put them higher, and DFT didn't calculate them, so one may still be lower."]}, "run_times": {"this_property": ["r²SCAN+rVV10 single point with band energies, 5 runs (40 atoms, 3×3×3 k-mesh): from 5 s (bands at 12 k-points) to 25 s (bands at 320 k-points) on 16 vCPUs (AMD EPYC), summing to 77 s.", "r²SCAN+rVV10 single point with band energies (40 atoms, 3×3×3 k-mesh, bands at 1 k-point): 9 s on 4 vCPUs (AMD EPYC).", "BoltzTraP2, band interpolation and Boltzmann transport (40 atoms, 13 bands, 245 irreducible k-points): 6 s on 4 vCPUs (AMD EPYC).", "Together these used 22 vCPU-minutes."]}}